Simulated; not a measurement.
{"formula": "Y4NiRh", "space_group": "C2/c", "property": "optical response and colour of a metal", "method": {"name": "r²SCAN", "program": "dft", "known_error": "In our tests on 21 metals, its reflectance near 633 nm missed the measured one by 4 percentage points in the median, but by 19 to 28 in copper, TiN and AuAl₂, and in an earlier test by 38 in VN."}, "notes": ["The spectrum is that of independent particles, without local fields or spin–orbit coupling. The free electrons' damping isn't calculated, but taken as 0.1 eV. The transitions between bands are smeared by 0.1 eV, and their lifetimes, which would smooth peaks and dips, are left out.", "A reflectance is a flat surface's at normal incidence, and the colour is that of its mirror reflection in daylight. They and ε are means over polarisations. The film is free-standing and has that mean ε, and the sunlight is AM1.5G. The sphere is far smaller than the wavelength, and a value for a range is a mean over photon energy. The dip is the lowest clear local minimum from 390 to 750 nm, and its place is only rough.", "The lowest plasmon is taken as the first energy at which ε₁ rises through zero with an ε₂ under 2, or under 5 if that zero is sharp. The strongest peak of energy loss can lie far higher. Over 8 eV ε₁ often grazes zero, so the plasmon can be many eV wide, and another zero could have counted. Its energy hasn't been tested against measurement."], "values": {"unscreened_plasma_energy_of_free_electrons_eV": 2.43, "least_unscreened_plasma_energy_over_polarisations_eV": 1.7, "polarisation_of_plasmon_and_onset": "in the direction in which the crystal conducts best", "lowest_plasmon_eV": 11.91, "interband_onset_eV": null, "reflectance_percent": {"450 nm": 46, "550 nm": 48, "633 nm": 49, "650 nm": 49}, "permittivity_at_633_nm": {"ε1": -0.36, "ε2": 14}, "dip_in_reflectance": {"wavelength_nm": 470, "reflectance_percent": 45}, "interband_ε2": {"0.5 eV": 82, "0.75 eV": 43, "1 eV": 32, "1.25 eV": 24, "1.5 eV": 18, "2 eV": 14, "3 eV": 14, "5 eV": 5.4}, "plasmonic_quality_−ε1/ε2_at_633_nm": 0.03, "colour_CIELAB": {"L*": 75, "a*": 1, "b*": 2, "C*": 2}, "sunlight_absorbed_by_an_opaque_piece_percent": 44, "daylight_through_a_10_nm_film_percent": 32, "width_of_hyperbolic_range_eV": 0.0, "absorption_of_a_small_sphere_in_water_um2_per_um3": {"400 to 700 nm": 18, "700 to 1350 nm": 6.9}, "mean_interband_ε2_from_800_to_2500_nm": 36}, "structure": {"cell": {"a": 8.857, "b": 13.266, "c": 6.328, "beta": 126.37}, "sites": [["Y", "8f", 0.1371, 0.1811, 0.1098], ["Y", "8f", 0.2037, 0.4383, 0.2679], ["Ni", "4e", 0, 0.9969, 0.25], ["Rh", "4e", 0, 0.6372, 0.25]], "relaxed_in": "r²SCAN", "starting_structure": "a calculated one from the Alexandria database"}, "ground_state": {"method": "r²SCAN", "program": "dft", "energy_above_hull_meV_per_atom": 68, "magnetic_order": "none"}, "notes_on_the_results": {"notes": ["The free electrons' plasma energy is 2.43 eV (2.8 nearly perpendicular to the bc plane, 2.6 at 5° from c and 1.7 along b). The plasmon is given for light polarised in the direction in which the crystal conducts best. That polarisation's ε₁ first rises through zero at 1.80 eV, but with an ε₂ of 13 that is too damped to count as a plasmon. The lowest zero that is sharp, or has little loss, is the plasmon at 11.91 eV.", "For light polarised in the direction in which the crystal conducts best, the ε₂ of the transitions between bands is already over 1 at 0.3 eV, the lowest energy that is looked at, so no onset is given. A clear window, in which it stays under 1 just above the plasmon, is looked for only where the plasmon lies under 5 eV.", "At 633 nm, by axis, ε is −3.2 + 14i at 22° from c, −0.20 + 16i along b and 2.3 + 13i at 58° from a. Depending on the polarisation, the reflectance runs from 43 to 53%, a contrast of 9 points by the unrounded values.", "The absorption of a small sphere of it in water has no strong, clear peak between 0.5 and 5 eV, but rises to 94 μm² per μm³ by 5 eV. The sphere's plasmon needs ε₁ near −3.5 and a small ε₂.", "From 1.79 eV to 3.07 eV, ε₁ is negative for one polarisation and positive for another, and that is the widest of several such stretches. But to count as hyperbolic it has to be larger in size than ε₂ in both, and no such range is 0.05 eV wide. Within that stretch it comes nearest at 2.08 eV, where ε is −2.8 + 13i at 25° from c and 2.8 + 14i at 61° from a."]}, "run_times": {"this_property": ["r²SCAN single point with independent-particle optics (12 atoms, 224 k-points, 224 bands, k·p interpolation between the k-points): 5.5 min on 16 vCPUs (Intel Xeon)."]}}